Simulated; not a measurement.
{"formula": "GdRh2B2C", "space_group": "I4/mmm", "property": "relaxed structure and formation energy", "method": {"name": "r²SCAN", "program": "dft", "known_error": "On alloys and other crystals with few anions or none in our tests, it missed measured formation enthalpies by 0.05 eV per atom and volumes by 1.5% on average. Its competing phases and elements may have used any of our builds. Put on one zero, their energies agreed within 0.13 meV per atom in nine of ten, but about one magnetic run in fifty ended in another state."}, "notes": ["A learned potential took the relaxation's first steps, and DFT finished it. No distortion of lower symmetry was looked for, except any that an order of spins or orbitals brings, so the crystal may be unstable against one.", "The hull is built from a list of measured and predicted phases of these elements, in the same method. Most of those were relaxed by a learned potential and then loosely by DFT, which in a few left the potential's cell as it was.", "In our tests the cohesive energies of 22 transition metals missed by 0.4 eV per atom on average, and a compound carries its elements' errors in proportion.", "The states at the Fermi level are averaged over about 0.1 eV.", "Our list of phases has no other structure of this formula, so none was compared.", "r²SCAN can choose the wrong magnetic order in a metal."], "caution": "Some of these results are doubtful; see the notes after them.", "structure": {"cell": {"a": 3.79, "c": 10.323}, "sites": [["Gd", "2a", 0, 0, 0], ["Rh", "4d", 0, 0.5, 0.25], ["B", "4e", 0, 0, 0.3552], ["C", "2b", 0, 0, 0.5]], "relaxed_in": "r²SCAN", "before_relaxation": {"source": "a calculated one from the Materials Project", "space_group": "I4/mmm", "cell": {"a": 3.82, "c": 10.371}, "sites": [["Gd", "2a", 0, 0, 0], ["Rh", "4d", 0, 0.5, 0.25], ["B", "4e", 0, 0, 0.3555], ["C", "2b", 0, 0, 0.5]]}}, "values": {"formation_energy_eV_per_atom": -0.658, "energy_above_hull_meV_per_atom": 0, "cohesive_energy_eV_per_atom": 6.47, "band_gap_eV": 0.0, "states_at_fermi_level_per_eV_per_atom": 0.33, "unenhanced_sommerfeld_coefficient_mJ_per_K2_per_mol_of_atoms": 0.78, "density_g_per_cm3": 8.88, "volume_Å3_per_atom": 12.36, "magnetic_order": "ferromagnetic", "kind_of_order_is_decided_in_this_method": false, "net_moment_μB_per_formula_unit": 6.98, "dimensions_of_bonding": 3, "is_polar": false, "nearest_neighbours_Å": {"B–C": 1.5, "Rh–B": 2.18, "Gd–C": 2.68}, "neighbours": {"Gd": "4 C at 2.68 Å, 10 B (8 at 3.07 and 2 at 3.67 Å), 8 Rh at 3.20 Å and 4 Gd at 3.79 Å", "Rh": "4 B at 2.18 Å, 4 Rh at 2.68 Å and 4 Gd at 3.20 Å [RhB₄ tetrahedron, angles 104 to 120°]", "B": "1 C at 1.50 Å and 4 Rh at 2.18 Å", "C": "2 B at 1.50 Å (180° apart) and 4 Gd at 2.68 Å"}, "lowest_mixture_of_other_formulas": [{"formula": "Gd2Rh5B4", "space_group": "Fmmm", "share_of_atoms": 0.733, "formation_energy_eV_per_atom": -0.768, "structure_is_by_analogy": true}, {"formula": "GdB2C2", "space_group": "P4/mbm", "share_of_atoms": 0.167, "formation_energy_eV_per_atom": -0.514, "structure_is_from": "the Materials Project"}, {"formula": "C", "share_of_atoms": 0.1}], "energy_above_that_mixture_meV_per_atom": -9}, "notes_on_the_results": {"notes": ["Through its 4 C, Gd shares edges with 4 Gd, and corners with 4 Gd (Gd–C–Gd 180°). That count leaves out Rh and B.", "The formation energy is relative to ferromagnetic hcp Gd, fcc Rh, α-rhombohedral B and graphite.", "The relaxed crystal is itself among the listed phases, one from the Materials Project, and the Materials Project or the COD lists a sample in its space group.", "The magnetic order is undecided, since the lowest states are too close to rank with confidence."]}, "run_times": {"relaxation_and_ground_state": ["r²SCAN single point, 6 runs (spin-polarised): from 8 s (6 atoms, 576 k-points, light settings) to 22 s (12 atoms, 288 k-points, light settings) on 4 vCPUs (AMD EPYC), summing to 76 s.", "r²SCAN single point, 2 runs (12 atoms, spin-polarised): 9 s (288 k-points, light settings) and 16 s (588 k-points) on 16 vCPUs (AMD EPYC).", "r²SCAN relaxation (6 atoms, 512 k-points, spin-polarised, 5 steps): 8 s on 16 vCPUs (AMD EPYC).", "r²SCAN single point with band energies (6 atoms, 1,176 k-points, bands at 284 k-points, spin-polarised): 12 s on 16 vCPUs (AMD EPYC).", "Together these used 17 vCPU-minutes."]}}